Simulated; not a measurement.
{"formula": "Au8GaAl2", "space_group": "C2/m", "property": "optical response and colour of a metal", "method": {"name": "r²SCAN", "program": "dft", "known_error": "In our tests on 21 metals, its reflectance near 633 nm missed the measured one by 4 percentage points in the median, but by 19 to 28 in copper, TiN and AuAl₂, and in an earlier test by 38 in VN."}, "notes": ["The spectrum is that of independent particles, without local fields or spin–orbit coupling. The free electrons' damping isn't calculated, but taken as 0.1 eV. The transitions between bands are smeared by 0.1 eV, and their lifetimes, which would smooth peaks and dips, are left out.", "A reflectance is a flat surface's at normal incidence, and the colour is that of its mirror reflection in daylight. They and ε are means over polarisations. The film is free-standing and has that mean ε, and the sunlight is AM1.5G. The sphere is far smaller than the wavelength, and a value for a range is a mean over photon energy.", "r²SCAN puts the filled d bands of Au too high, so any transitions from them begin too low, in a true metal by some tenths of an eV.", "The lowest plasmon is taken as the first energy at which ε₁ rises through zero with an ε₂ under 2, or under 5 if that zero is sharp."], "structure": {"cell": {"a": 7.443, "b": 13.567, "c": 4.61, "beta": 125.31}, "sites": [["Au", "4g", 0, 0.1201, 0], ["Au", "4i", 0.3595, 0, 0.1259], ["Au", "8j", 0.24, 0.3162, 0.2505], ["Ga", "2c", 0, 0, 0.5], ["Al", "4h", 0, 0.3415, 0.5]], "relaxed_in": "r²SCAN", "starting_structure": "a calculated one from the Alexandria database"}, "values": {"unscreened_plasma_energy_of_free_electrons_eV": 5.68, "least_unscreened_plasma_energy_over_polarisations_eV": 5.0, "polarisation_of_plasmon_and_onset": "in the direction in which the crystal conducts best", "lowest_plasmon_eV": null, "interband_onset_eV": null, "reflectance_percent": {"450 nm": 65, "550 nm": 67, "633 nm": 67, "650 nm": 67}, "permittivity_at_633_nm": {"ε1": -12, "ε2": 23}, "interband_ε2": {"0.5 eV": 77, "0.75 eV": 51, "1 eV": 49, "1.25 eV": 45, "1.5 eV": 30, "2 eV": 22, "3 eV": 10, "5 eV": 4.5}, "plasmonic_quality_−ε1/ε2_at_633_nm": 0.51, "colour_CIELAB": {"L*": 85, "a*": 0, "b*": 1, "C*": 1}, "sunlight_absorbed_by_an_opaque_piece_percent": 30, "daylight_through_a_10_nm_film_percent": 20, "width_of_hyperbolic_range_eV": 0.0, "absorption_of_a_small_sphere_in_water_um2_per_um3": {"400 to 700 nm": 14, "700 to 1350 nm": 3.5}, "mean_interband_ε2_from_800_to_2500_nm": 49}, "ground_state": {"method": "r²SCAN", "program": "dft", "energy_above_hull_meV_per_atom": 23, "magnetic_order": "none"}, "notes_on_the_results": {"notes": ["The free electrons' plasma energy is 5.68 eV (6.0 at 48° from c, 5.9 at 12° from a and 5.0 along b). The plasmon is given for light polarised in the direction in which the crystal conducts best. That polarisation's ε₁ first rises through zero at 6.12 eV, but with an ε₂ of 4.4 that is too damped to count as a plasmon. With such a loss a zero counts only if its width is under a fifth of its energy, and this one's width is more than that energy. That polarisation has no plasmon up to 21 eV.", "For light polarised in the direction in which the crystal conducts best, the ε₂ of the transitions between bands is already over 1 at 0.3 eV, the lowest energy that is looked at, so no onset is given.", "At 633 nm, depending on the polarisation, the reflectance runs from 63 to 70%, a contrast of 8 points by the unrounded values.", "The absorption of a small sphere of it in water has no strong, clear peak between 0.5 and 5 eV, but rises to 93 μm² per μm³ by 5 eV. The sphere's plasmon needs ε₁ near −3.5 and a small ε₂.", "From 6.48 eV to 7.33 eV, ε₁ is negative for one polarisation and positive for another, and that is the widest of several such stretches. But to count as hyperbolic it has to be larger in size than ε₂ in both, and no such range is 0.05 eV wide. Within that stretch it comes nearest at 7.13 eV, where ε is −0.14 + 4.5i along b and 0.14 + 4.4i at 23° from a."]}, "run_times": {"this_property": ["r²SCAN single point with independent-particle optics (11 atoms, 320 k-points, 160-point k-mesh for the optics, 144 bands, k·p interpolation between the k-points): 80 s on 16 vCPUs (AMD EPYC)."]}}